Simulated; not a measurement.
{"formula": "MgIrIn", "space_group": "Pmmm", "property": "Bader charges", "method": {"name": "r²SCAN, with Bader's analysis of the density", "program": "our DFT code", "known_error": "In our tests on over 100 crystals, our DFT code's and VASP's mean charges of an element differed by 0.01 e in the median, and by about 0.3 e at most, in perchlorates, where our DFT code's match a calculation with all the electrons."}, "notes": ["A Bader charge is not an oxidation state: in a salt it's usually smaller, and in an alloy it also counts how the atoms share the space.", "Our own script averages the atoms' charges, and gives any maximum of the density on a bond between two like atoms of a non-metal or metalloid to those atoms.", "Electrons between the atoms, as in an electride, count as an atom's unless the density has a maximum there.", "The values leave out spin–orbit coupling."], "caution": "The crystal's structure or ground state is in some doubt; see the notes after the results.", "values": {"mean_charges_e": {"Mg": 1.54, "Ir": -1.97, "In": 0.43}, "mean_basin_volumes_Å3": {"Mg": 7.0, "Ir": 31.6, "In": 22.7}}, "structure": {"cell": {"a": 2.974, "b": 4.538, "c": 4.544}, "sites": [["Mg", "1a", 0, 0, 0], ["Ir", "1f", 0.5, 0.5, 0], ["In", "1g", 0, 0.5, 0.5]], "relaxed_in": "r²SCAN", "starting_structure": "a calculated one from the Alexandria database"}, "ground_state": {"method": "r²SCAN", "program": "our DFT code", "energy_above_hull_meV_per_atom": 23, "magnetic_order": "none"}, "notes_on_the_results": {"notes": ["The remaining notes are on the crystal's structure and ground state.", "The crystal lies 23 meV per atom above another structure of this formula, one built by analogy with a form of MgRhIn, in space group P4_2/mmc."]}, "run_times": {"this_property": ["Our DFT code, r²SCAN single point with Bader charges (3 atoms, 3,388 k-points): 35 s on 4 vCPUs (Intel Xeon)."]}}